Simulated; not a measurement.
{"material": "amorphous SiO₂/largely crystalline HfO₂ with an oxide layer of 75% Sr and 25% Ti", "family": "dipole layers between amorphous silica and largely crystalline hafnia", "design": {"dopant": "Ti", "codopant": "Sr", "share": 75}, "added_cations_1e14_per_cm2": {"Sr": 5.44, "Ti": 1.81}, "method": "Learned potentials made this structure. NEP89 quenched the two films, and PET-MAD relaxed them, and then, with every mass set to 25 u, melted the middle of the stack at 5000 K, held it at 3200 K for 4.5 ps, cooled it to 1400 K in 9 ps and then to 100 K, and relaxed it. r²SCAN at 500 eV (PAW, Γ point, dipole correction) then relaxed it for up to 12 steps, towards 0.12 eV/Å. Atoms tagged 0 stayed where the potentials put them, and those tagged 2 moved as one body. The undoped stacks' and crystalline oxides' values were calculated beforehand in the DFT code, with the same PAW files. A threshold shift is the vacuum step of a blank, which is the same stack with a layer of HfO₂, less this stack's.", "check_against_measurements": "This method missed its check: for six elements, differences between mean shifts were 0.32 V off, where 0.25 was allowed and predicting no change gives 0.44. That supports a large change's direction, and not its size. The other quantities are unchecked. Measured with Sr alone, in other stacks: the most negative of five caps of unknown dose (Kirsch et al., Applied Physics Letters, 2008), whose shifts were 0.25 to 0.6 V in size (Sivasubramani et al., VLSI Symposium 2007). Measured with Ti alone, in other stacks: about +0.25 V for 1 nm of its oxide (Maeng et al., Applied Physics Letters 96, 082905, 2010).", "limits": "There is no silicon channel, gate metal or fixed charge, and the layer was put at the interface by hand. The potentials have no explicit long-range electrostatics. PET-MAD's energies favour large dipoles more than r²SCAN's do, so it probably exaggerates differences between layers. The slab's free faces can set its gap. The melt's height is fixed by an assumed volume for each oxide, which the added thickness mostly repeats.", "note": "This is one small glass. Its step scatters from glass to glass by 0.6 to 1.2 V, depending on the layer, so only the mean of many is a prediction. A state's shares are as the DFT code divides it among the atoms, and another division would give other shares.", "zero_of_the_shifts": "The blank only adds HfO₂ to HfO₂, which should shift nothing, yet its vacuum step lies 0.26 ± 0.05 V from that of the stack with no layer, for an unknown cause. So the zero of these shifts is unsure by about that much, and those from the blank were mostly more negative than the measured ones.", "threshold_shift_of_all_cells_V": {"mean": -0.927, "standard_error": 0.08, "cells": 128, "mean_from_the_stack_with_no_layer": -0.662}, "r2SCAN": {"vacuum_step_hafnia_less_silica_eV": 0.558, "slab_gap_eV": 3.387, "highest_filled_state_shares": {"O": 0.95, "Si": 0.0, "Hf": 0.05, "Sr": 0.0, "Ti": 0.0}, "lowest_empty_state_shares": {"O": 0.61, "Si": 0.16, "Hf": 0.02, "Sr": 0.11, "Ti": 0.1}, "threshold_shift_V": -2.051, "largest_force_left_eV_per_angstrom": 0.104, "dopants": {"Sr": {"effective_coordination_number": 4.65, "oxygen_bond_angstrom": 2.52, "share_of_its_oxygens_on_Si": 0.45, "share_of_its_oxygens_on_Hf": 0.55}, "Ti": {"effective_coordination_number": 4.11, "oxygen_bond_angstrom": 1.847, "share_of_its_oxygens_on_Si": 0.25, "share_of_its_oxygens_on_Hf": 0.38}}, "Si_O_Si_bridges": 44, "oxygens_on_one_Si": 8, "O_O_bonds": 0}, "HSE06_on_that_structure": {"vacuum_step_hafnia_less_silica_eV": 0.526, "slab_gap_eV": 4.375}, "structure_from_the_learned_potentials": {"cell_angstrom": [10.5, 10.5, 29.0], "elements": "O Si Si O O Si Si O O Si O O Si O O O O O Si O O O O O O O O O Si O O Si O O O Si Si O O O Si O O O Si O O Si O O Si Si Si O Si O O O O Si O O Si Si Si O Si Si O O O O Hf Hf O Hf Hf O O O Hf Hf O O O O O O O O O O Hf O O O Hf Hf Hf O O O O O O Hf O Hf O O O O O O O O O Hf Hf Hf O O O Hf O O O Hf O O Hf Hf Hf O O Hf O O Hf O O Hf O Hf O O O Sr Ti O O Sr Sr O Sr O Sr Ti O O O Sr", "tags": "100010111110100100110000101010101110111100001000010111000110101000100110121112112212122212122221121221112221121211222221211111121211212222111122111111111111111111", "positions_angstrom": [[10.096, 0.194, 9.854], [2.773, 7.508, 6.129], [5.548, 6.995, 6.934], [3.584, 1.217, 7.874], [2.423, 2.204, 10.191], [3.217, 6.475, 8.64], [10.32, 5.176, 10.662], [3.226, 3.59, 12.392], [3.964, 0.007, 10.281], [4.509, 9.723, 11.59], [8.455, 2.478, 9.159], [2.497, 7.604, 7.729], [1.933, 3.033, 11.534], [8.548, 8.969, 5.972], [0.393, 4.509, 6.708], [9.468, 5.46, 16.334], [6.854, 7.806, 7.446], [10.115, 5.268, 9.071], [3.676, 1.408, 9.5], [3.183, 8.875, 12.19], [9.142, 8.653, 8.542], [6.147, 5.694, 6.172], [2.276, 0.732, 5.742], [8.913, 0.657, 7.509], [1.231, 4.496, 11.076], [10.33, 0.14, 5.364], [8.312, 5.73, 14.185], [8.212, 4.478, 7.415], [10.334, 8.222, 11.641], [4.796, 1.503, 5.592], [9.269, 4.07, 11.301], [2.027, 4.667, 6.662], [2.957, 6.91, 10.17], [8.876, 9.136, 11.543], [5.001, 2.251, 9.851], [0.05, 9.358, 8.962], [5.555, 3.737, 9.67], [0.434, 8.606, 13.038], [5.18, 8.228, 11.142], [3.894, 6.274, 12.518], [6.69, 4.342, 6.872], [7.545, 0.778, 5.248], [4.416, 7.71, 5.977], [2.776, 3.269, 6.252], [8.767, 0.086, 10.796], [5.593, 3.934, 8.015], [2.401, 5.958, 5.694], [9.656, 5.201, 7.524], [9.346, 6.672, 6.913], [8.539, 1.549, 11.57], [8.824, 0.057, 5.977], [4.389, 4.694, 12.216], [8.042, 5.013, 15.626], [0.644, 8.46, 10.192], [1.202, 10.078, 6.069], [2.55, 5.073, 8.15], [4.798, 6.534, 8.294], [9.984, 6.563, 11.467], [4.676, 4.782, 10.56], [6.364, 1.635, 6.005], [6.904, 3.756, 10.587], [6.475, 1.238, 7.587], [8.286, 2.922, 10.705], [3.366, 1.736, 6.359], [7.773, 1.135, 8.571], [0.888, 9.844, 7.66], [3.702, 7.483, 11.468], [8.456, 7.984, 7.237], [6.737, 3.186, 5.76], [5.572, 4.5, 13.238], [7.464, 0.107, 9.782], [1.851, 8.677, 5.476], [4.569, 3.031, 19.555], [4.563, 2.055, 23.326], [7.969, 9.604, 18.084], [8.095, 3.029, 19.625], [1.069, 8.268, 19.626], [2.812, 0.907, 23.75], [1.032, 1.593, 18.011], [2.783, 10.474, 16.153], [2.81, 9.972, 22.223], [6.315, 9.971, 22.221], [1.137, 4.39, 18.152], [4.562, 3.308, 21.744], [8.143, 0.686, 14.184], [6.315, 8.598, 23.691], [9.813, 8.597, 23.702], [8.074, 8.56, 21.739], [6.296, 9.738, 20.058], [2.81, 6.159, 23.751], [1.034, 9.586, 18.146], [4.563, 0.583, 21.935], [9.81, 4.717, 22.227], [8.062, 5.836, 21.931], [6.314, 0.906, 23.749], [2.847, 9.692, 19.99], [8.046, 8.292, 19.627], [4.562, 7.306, 23.323], [2.798, 5.712, 18.53], [1.054, 8.56, 21.739], [8.065, 3.31, 21.742], [9.775, 9.676, 20.054], [6.595, 5.483, 16.255], [4.669, 9.653, 18.076], [1.062, 0.587, 21.934], [2.809, 4.719, 22.229], [4.561, 5.833, 21.936], [1.074, 2.972, 19.579], [6.234, 4.456, 20.057], [6.314, 3.348, 23.697], [9.766, 1.884, 19.759], [8.065, 0.586, 21.931], [6.0, 0.509, 15.833], [9.821, 7.154, 19.814], [1.061, 3.308, 21.747], [2.808, 8.599, 23.691], [6.312, 6.158, 23.75], [8.065, 2.053, 23.325], [6.312, 4.72, 22.226], [6.326, 5.718, 18.361], [4.564, 8.558, 21.739], [6.378, 1.9, 19.723], [2.83, 7.14, 19.948], [6.31, 0.456, 18.281], [8.028, 4.431, 18.252], [9.843, 4.411, 20.074], [2.869, 4.445, 20.1], [8.064, 7.306, 23.322], [1.133, 6.864, 18.035], [9.808, 3.345, 23.701], [9.88, 0.349, 18.32], [2.754, 0.429, 18.102], [1.059, 7.306, 23.324], [2.849, 1.938, 19.716], [9.809, 6.154, 23.752], [9.813, 9.968, 22.225], [9.812, 0.902, 23.752], [1.06, 5.834, 21.936], [4.542, 8.342, 19.626], [8.067, 6.955, 18.04], [4.635, 1.723, 17.892], [9.864, 5.64, 18.378], [2.812, 3.348, 23.702], [1.062, 2.053, 23.329], [9.665, 10.476, 16.269], [5.339, 0.018, 12.7], [10.304, 2.256, 15.237], [1.03, 0.263, 14.395], [8.781, 1.6, 15.732], [4.528, 4.419, 18.012], [6.645, 8.61, 14.527], [4.368, 8.704, 15.967], [8.724, 8.174, 15.976], [4.44, 6.969, 17.926], [10.227, 4.055, 13.803], [8.114, 1.659, 17.702], [6.786, 6.705, 12.808], [6.544, 10.39, 14.234], [1.032, 2.253, 12.571], [6.265, 7.184, 19.805], [7.884, 3.381, 15.404], [5.412, 3.2, 15.807]]}, "structure_after_r2SCAN": {"cell_angstrom": [10.5, 10.5, 29.0], "elements": "O Si Si O O Si Si O O Si O O Si O O O O O Si O O O O O O O O O Si O O Si O O O Si Si O O O Si O O O Si O O Si O O Si Si Si O Si O O O O Si O O Si Si Si O Si Si O O O O Hf Hf O Hf Hf O O O Hf Hf O O O O O O O O O O Hf O O O Hf Hf Hf O O O O O O Hf O Hf O O O O O O O O O Hf Hf Hf O O O Hf O O O Hf O O Hf Hf Hf O O Hf O O Hf O O Hf O Hf O O O Sr Ti O O Sr Sr O Sr O Sr Ti O O O Sr", "tags": "100010111110100100110000101010101110111100001000010111000110101000100110121112112212122212122221121221112221121211222221211111121211212222111122111111111111111111", "positions_angstrom": [[10.109, 0.195, 9.848], [2.773, 7.508, 6.129], [5.548, 6.995, 6.934], [3.584, 1.217, 7.874], [2.533, 2.27, 10.045], [3.217, 6.475, 8.64], [10.325, 5.124, 10.644], [3.134, 3.535, 12.384], [3.938, -0.058, 10.198], [4.545, 9.615, 11.454], [8.404, 2.495, 9.139], [2.497, 7.604, 7.729], [1.937, 2.958, 11.398], [8.548, 8.969, 5.972], [0.393, 4.509, 6.708], [9.641, 4.876, 15.748], [6.854, 7.806, 7.446], [10.115, 5.268, 9.071], [3.755, 1.379, 9.473], [3.228, 8.814, 12.152], [9.142, 8.653, 8.542], [6.147, 5.694, 6.172], [2.276, 0.732, 5.742], [8.913, 0.657, 7.509], [1.243, 4.452, 11.027], [10.33, 0.14, 5.364], [8.458, 5.261, 13.686], [8.212, 4.478, 7.415], [10.314, 8.132, 11.558], [4.796, 1.503, 5.592], [9.308, 4.009, 11.252], [2.027, 4.667, 6.662], [2.903, 6.839, 10.171], [8.91, 9.08, 11.45], [5.116, 2.173, 9.846], [0.05, 9.358, 8.962], [5.563, 3.701, 9.66], [0.431, 8.331, 12.981], [5.143, 8.102, 10.984], [3.866, 6.188, 12.5], [6.69, 4.342, 6.872], [7.545, 0.778, 5.248], [4.416, 7.71, 5.977], [2.776, 3.269, 6.252], [8.778, 0.075, 10.796], [5.593, 3.934, 8.015], [2.401, 5.958, 5.694], [9.656, 5.201, 7.524], [9.346, 6.672, 6.913], [8.497, 1.545, 11.52], [8.824, 0.057, 5.977], [4.321, 4.602, 12.163], [8.152, 4.489, 15.092], [0.671, 8.437, 10.154], [1.202, 10.078, 6.069], [2.55, 5.073, 8.15], [4.798, 6.534, 8.294], [9.896, 6.523, 11.342], [4.594, 4.697, 10.503], [6.364, 1.635, 6.005], [6.923, 3.848, 10.559], [6.475, 1.238, 7.587], [8.27, 2.925, 10.694], [3.366, 1.736, 6.359], [7.773, 1.135, 8.571], [0.888, 9.844, 7.66], [3.695, 7.4, 11.446], [8.456, 7.984, 7.237], [6.737, 3.186, 5.76], [5.558, 4.308, 13.07], [7.489, 0.076, 9.756], [1.851, 8.677, 5.476], [4.792, 2.427, 18.971], [4.792, 1.428, 22.702], [8.222, 9.046, 17.476], [8.328, 2.43, 19.008], [1.293, 7.665, 19.0], [3.041, 0.279, 23.126], [1.304, 0.999, 17.4], [3.105, 9.922, 15.591], [3.039, 9.345, 21.599], [6.544, 9.344, 21.597], [1.367, 3.795, 17.515], [4.792, 2.68, 21.12], [8.375, 0.141, 13.668], [6.544, 7.971, 23.067], [10.042, 7.97, 23.078], [8.303, 7.932, 21.115], [6.529, 9.122, 19.438], [3.04, 5.532, 23.127], [1.262, 8.985, 17.512], [4.792, -0.044, 21.311], [10.039, 4.09, 21.603], [8.291, 5.208, 21.307], [6.543, 0.279, 23.125], [3.08, 9.076, 19.359], [8.278, 7.712, 19.01], [4.791, 6.678, 22.699], [3.017, 5.112, 17.932], [1.284, 7.932, 21.115], [8.294, 2.682, 21.118], [10.017, 9.061, 19.434], [6.731, 4.976, 15.713], [4.923, 9.041, 17.459], [1.291, -0.041, 21.31], [3.038, 4.091, 21.605], [4.79, 5.206, 21.312], [1.315, 2.377, 18.965], [6.457, 3.843, 19.443], [6.543, 2.72, 23.073], [10.021, 1.288, 19.17], [8.294, -0.041, 21.307], [6.391, 0.058, 15.458], [10.052, 6.549, 19.204], [1.29, 2.681, 21.123], [3.037, 7.971, 23.067], [6.541, 5.53, 23.126], [8.294, 1.426, 22.7], [6.541, 4.092, 21.602], [6.544, 5.135, 17.798], [4.793, 7.931, 21.115], [6.605, 1.305, 19.126], [3.047, 6.528, 19.336], [6.545, -0.138, 17.695], [8.237, 3.855, 17.641], [10.072, 3.804, 19.441], [3.082, 3.825, 19.476], [8.293, 6.678, 22.698], [1.355, 6.27, 17.399], [10.037, 2.718, 23.077], [10.142, -0.223, 17.744], [3.026, -0.162, 17.559], [1.288, 6.679, 22.7], [3.077, 1.321, 19.146], [10.038, 5.526, 23.127], [10.042, 9.34, 21.6], [10.041, 0.275, 23.128], [1.289, 5.207, 21.311], [4.77, 7.731, 19.016], [8.298, 6.385, 17.433], [4.834, 1.126, 17.327], [10.08, 5.056, 17.793], [3.041, 2.721, 23.078], [1.291, 1.425, 22.705], [9.879, 9.987, 15.698], [5.468, -0.095, 12.468], [10.442, 1.859, 14.909], [1.272, -0.081, 14.131], [8.925, 1.113, 15.256], [4.743, 3.824, 17.416], [6.786, 8.128, 14.008], [4.52, 8.009, 15.397], [9.004, 7.69, 15.374], [4.649, 6.37, 17.324], [10.582, 3.804, 13.731], [8.366, 1.127, 17.176], [7.003, 6.28, 12.327], [6.766, 9.932, 13.841], [1.049, 2.023, 12.28], [6.492, 6.589, 19.207], [7.974, 2.867, 14.841], [5.526, 2.685, 15.305]]}, "run_times": ["melt and quench of 2 cells with the learned potential PET-MAD, 64 runs (162 atoms): 2,042 to 5,028 s each on 4 vCPUs (AMD EPYC, Intel Xeon).", "r²SCAN relaxation, 128 runs (162 atoms): 118 to 1,230 s each on 16 vCPUs (AMD EPYC, Intel Xeon).", "HSE06 single point, 4 runs (162 atoms): 370 to 527 s each on 16 vCPUs (AMD EPYC)."]}